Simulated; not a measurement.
{"formula": "BaSb", "space_group": "P-6m2", "property": "second-order optical susceptibility", "method": {"name": "r²SCAN perturbation theory to third order, for the electrons at low frequency with the ions held, on the structure from r²SCAN+rVV10", "program": "The DFT code, with our own scripts for the figures over directions", "known_error": "In our tests on CdTe, ZnGeP₂, GaAs and ZnO, whose gaps in r²SCAN are under 1.5 eV, the largest entries were 1.2, 1.2, 1.35 and 3.2 times those measured with infrared light (ZnO's by Zu et al., arXiv:2304.14532), and a smaller entry was far rougher."}, "notes": ["The response has local fields but no excitons, and keeps r²SCAN's own gap, which is about 0.4 eV on its k-mesh, though a mesh can miss the band edges.", "d is half of χ⁽²⁾, in Voigt's notation with x along a and z along c. Symmetry, and Kleinman's at low frequency, gives the entries that aren't listed, and all change sign in the inverted crystal.", "A powder's d is Kurtz and Perry's root mean square over orientations, which ignores phase matching. The largest d is a size, without its sign.", "Miller's ratio is the powder's d over the cube of the mean linear susceptibility.", "A direction in square brackets is a lattice vector's.", "If spin–orbit coupling, which this response leaves out, makes the real gap narrower than r²SCAN's is without it, the electrons' response is probably larger, and if it closes or inverts the gap these values don't hold.", "The remaining notes are on the crystal's structure and ground state.", "With spin–orbit coupling a gap in r²SCAN+rVV10 is usually too narrow, so it needn't be nearer the real one than the gap without."], "caution": "The crystal's structure or ground state is in some doubt; see the notes after the results.", "values": {"powder_d_pm_per_V": 6.6, "largest_d_with_pump_and_harmonic_polarised_alike_pm_per_V": 9.57, "light_polarised_for_that_d": "along [1 −1 0]", "d_pm_per_V": {"d22": -9.57}, "refractive_indices_for_light_polarised": {"across c": 2.554, "along c": 4.166}, "miller_ratio_pm_per_V": 0.009}, "structure": {"cell": {"a": 5.434, "c": 6.685}, "sites": [["Ba", "1a", 0, 0, 0], ["Ba", "1d", "1/3", "2/3", 0.5], ["Sb", "2i", "2/3", "1/3", 0.2238]], "relaxed_in": "r²SCAN+rVV10", "starting_structure": "a calculated one from the Alexandria database"}, "ground_state": {"method": "r²SCAN+rVV10", "program": "dft", "energy_above_hull_meV_per_atom": 24, "magnetic_order": "none"}, "notes_on_the_results": {"notes": ["The remaining notes are on the crystal's structure and ground state.", "Another structure of this formula, one from OQMD in space group P-62m, lies 22 meV per atom below the crystal.", "In r²SCAN+rVV10, a gap as narrow as this crystal's is often half the real one, or less."]}, "run_times": {"this_property": ["r²SCAN DFPT Raman tensors and χ⁽²⁾ with their ground state (4 atoms, 100 k-points, 4,046-point k-mesh for the density and further k-points of its own for the field's response): 11 min on 16 vCPUs (Intel Xeon)."]}}